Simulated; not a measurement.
{"formula": "Ca5Ga6", "space_group": "Cmmm", "property": "optical response and colour of a metal", "method": {"name": "r²SCAN", "program": "dft", "known_error": "In our tests on 21 metals, its reflectance near 633 nm missed the measured one by 4 percentage points in the median, but by 19 to 28 in copper, TiN and AuAl₂, and in an earlier test by 38 in VN."}, "notes": ["The spectrum is that of independent particles, without local fields or spin–orbit coupling. The free electrons' damping isn't calculated, but taken as 0.1 eV. The transitions between bands are smeared by 0.1 eV, and their lifetimes, which would smooth peaks and dips, are left out.", "A reflectance is a flat surface's at normal incidence, and the colour is that of its mirror reflection in daylight. They and ε are means over polarisations. The film is free-standing and has that mean ε, and the sunlight is AM1.5G. The sphere is far smaller than the wavelength, and a value for a range is a mean over photon energy. The dip is the lowest clear local minimum from 390 to 750 nm, and its place is only rough.", "The lowest plasmon is taken as the first energy at which ε₁ rises through zero with an ε₂ under 2, or under 5 if that zero is sharp. The strongest peak of energy loss can lie far higher. Over 8 eV ε₁ often grazes zero, so the plasmon can be many eV wide, and another zero could have counted. Its energy hasn't been tested against measurement."], "structure": {"cell": {"a": 4.273, "b": 29.808, "c": 4.373}, "sites": [["Ca", "2a", 0, 0, 0], ["Ca", "4i", 0, 0.3843, 0], ["Ca", "4j", 0, 0.1965, 0.5], ["Ga", "4i", 0, 0.2741, 0], ["Ga", "4j", 0, 0.0859, 0.5], ["Ga", "4j", 0, 0.4588, 0.5]], "relaxed_in": "r²SCAN", "starting_structure": "a calculated one from the Alexandria database"}, "values": {"unscreened_plasma_energy_of_free_electrons_eV": 3.43, "least_unscreened_plasma_energy_over_polarisations_eV": 2.1, "polarisation_of_plasmon_and_onset": "along c", "lowest_plasmon_eV": 12.34, "interband_onset_eV": null, "reflectance_percent": {"450 nm": 43, "550 nm": 48, "633 nm": 54, "650 nm": 55}, "permittivity_at_633_nm": {"ε1": -3.9, "ε2": 16}, "dip_in_reflectance": {"wavelength_nm": 440, "reflectance_percent": 42}, "interband_ε2": {"0.5 eV": 17, "0.75 eV": 18, "1 eV": 17, "1.25 eV": 16, "1.5 eV": 22, "2 eV": 15, "3 eV": 9.7, "5 eV": 5.9}, "plasmonic_quality_−ε1/ε2_at_633_nm": 0.24, "colour_CIELAB": {"L*": 76, "a*": 2, "b*": 6, "C*": 7}, "sunlight_absorbed_by_an_opaque_piece_percent": 47, "daylight_through_a_10_nm_film_percent": 33, "width_of_hyperbolic_range_eV": 0.0, "absorption_of_a_small_sphere_in_water_um2_per_um3": {"400 to 700 nm": 22, "700 to 1350 nm": 7.4}, "mean_interband_ε2_from_800_to_2500_nm": 18}, "ground_state": {"method": "r²SCAN", "program": "dft", "energy_above_hull_meV_per_atom": 8, "magnetic_order": "none"}, "notes_on_the_results": {"notes": ["The free electrons' plasma energy is 3.43 eV (3.4 along a, 2.1 along b and 4.4 along c). The plasmon is given for light polarised along c, where the crystal conducts best. That polarisation's ε₁ first rises through zero at 2.55 eV, but with an ε₂ of 5.3 that is too damped to count as a plasmon. The lowest zero that is sharp, or has little loss, is the plasmon at 12.34 eV.", "Up to 8 eV, the mean ε₂ of the transitions between bands has a local peak of 23 at 1.6 eV. For light polarised along c, the ε₂ of the transitions between bands is already over 1 at 0.3 eV, the lowest energy that is looked at, so no onset is given. A clear window, in which it stays under 1 just above the plasmon, is looked for only where the plasmon lies under 5 eV.", "At 633 nm, by axis, ε is −4.7 + 18i along a, −5.4 + 22i along b and −1.7 + 9.8i along c. Depending on the polarisation, it reflects 57% along a, 60% along b and 46% along c, a contrast of 14 points.", "The absorption of a small sphere of it in water has no strong, clear peak between 0.5 and 5 eV, but rises to 82 μm² per μm³ by 5 eV. The sphere's plasmon needs ε₁ near −3.5 and a small ε₂.", "From 2.55 eV to 5.45 eV, ε₁ is negative for one polarisation and positive for another, and that is the widest of several such stretches. But to count as hyperbolic it has to be larger in size than ε₂ in both, and no such range is 0.05 eV wide. Within that stretch it comes nearest at 2.98 eV, where ε is −3.6 + 14i along a, −4.1 + 9.4i along b and 2.7 + 6.3i along c."]}, "run_times": {"this_property": ["r²SCAN single point with independent-particle optics (11 atoms, 200 k-points, 169 bands, k·p interpolation between the k-points): 3.0 min on 4 vCPUs (AMD EPYC)."]}}